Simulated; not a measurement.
{"formula": "NbMn2P12", "space_group": "C2/c", "property": "electric field gradients and quadrupole couplings", "method": {"name": "r²SCAN", "program": "dft", "known_error": "In our tests on 74 crystals, none a known magnet or with a U, 83 quadrupole couplings lay typically 10% from the measured ones, but small ones can be far off, and in four salts with nearly degenerate d orbitals Fe's Mössbauer splittings were mostly 1.6 to 3 times too large."}, "notes": ["The gradients are for atoms at rest. Vzz is the tensor's principal value of largest size. A coupling is the size of eQVzz/h, for the isotope's tabulated quadrupole moment Q (Stone, IAEA, INDC(NDS)-0833, 2021). A site's number counts its element's sites in the structure's order.", "The gradients are those of the magnetic state, whose order, uneven filling of the orbitals or slight distortion can give a site a gradient or an asymmetry that the structure's symmetry forbids. Where it makes a site's atoms differ, the largest is given. An NQR line leaves out the hyperfine field of that order, which would split it.", "The remaining notes are on the crystal's structure and ground state.", "r²SCAN can choose the wrong magnetic order, or give one to a crystal that really has none."], "caution": "Some of these results are doubtful; see the notes after them.", "values": {"sites": {"Nb": {"Vzz_1e21_V_per_m2": 2.1, "asymmetry": 0.29, "Vzz_axis": "at 77° to its shortest bond (to P)", "isotope": "93Nb", "quadrupole_coupling_size_MHz": 16.2, "highest_NQR_line_MHz": 2.69}, "Mn": {"Vzz_1e21_V_per_m2": -4.94, "asymmetry": 0.94, "isotope": "55Mn", "quadrupole_coupling_size_MHz": 39.4, "highest_NQR_line_MHz": 10.5}, "P1": {"Vzz_1e21_V_per_m2": -8.35, "asymmetry": 0.62}, "P2": {"Vzz_1e21_V_per_m2": -5.36, "asymmetry": 0.16}, "P3": {"Vzz_1e21_V_per_m2": -9.02, "asymmetry": 0.53}, "P4": {"Vzz_1e21_V_per_m2": -6.7, "asymmetry": 0.82}, "P5": {"Vzz_1e21_V_per_m2": 6.03, "asymmetry": 0.47}, "P6": {"Vzz_1e21_V_per_m2": -6.49, "asymmetry": 0.23}}}, "structure": {"cell": {"a": 16.126, "b": 5.79, "c": 10.662, "beta": 115.74}, "sites": [["Nb", "4e", 0, 0.1965, 0.25], ["Mn", "8f", 0.1816, 0.3106, 0.0469], ["P", "8f", 0.0333, 0.4484, 0.9297], ["P", "8f", 0.0637, 0.1481, 0.6664], ["P", "8f", 0.1188, 0.0492, 0.5083], ["P", "8f", 0.1572, 0.3276, 0.2434], ["P", "8f", 0.1788, 0.3254, 0.8381], ["P", "8f", 0.2264, 0.3219, 0.5739]], "relaxed_in": "r²SCAN", "starting_structure": "a calculated one from the Materials Project"}, "ground_state": {"method": "r²SCAN", "program": "dft", "energy_above_hull_meV_per_atom": 0, "magnetic_order": "antiferromagnetic"}, "notes_on_the_results": {"notes": ["By Löwdin's projections, Nb's d orbitals hold 4.24 electrons, and dxy + dx²−y² − (dxz + dyz)/2 − dz² is +0.02, with z along the axis of Vzz. These counts move charge from anions to cations, so they compare only between sites with like neighbours, and to about 0.03 electron. A positive imbalance makes Vzz more positive, but uneven p orbitals, which aren't counted, often outweigh it.", "Where the asymmetry is near 1, Vzz's sign and axis say little.", "The remaining notes are on the crystal's structure and ground state.", "Calculated moments can open a gap as narrow as this crystal's in one that is really a metal, as r²SCAN's do in TaSe₂, though a real gap may also be wider."]}, "run_times": {"this_property": ["r²SCAN single point with electric field gradients (30 atoms, 108 k-points, spin-polarised): 2.9 min on 16 vCPUs (AMD EPYC).", "r²SCAN single point (30 atoms, 108 k-points, spin-polarised): 2.6 min on 16 vCPUs (AMD EPYC).", "Together these used 87 vCPU-minutes."]}}